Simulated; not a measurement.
{"formula": "FeNi2B", "space_group": "Pnma", "property": "plasma frequency and Fermi velocity", "method": {"name": "r²SCAN", "program": "The DFT code and BoltzTraP2 26.3.1", "known_error": "In our tests on 28 metals, its plasma frequencies missed the measured ones by 13% in the median and were mostly too high, most of all in the magnets Fe and FeSn, at 1.7 and 2.6 times the measured."}, "notes": ["BoltzTraP2 interpolated the bands from 1485 irreducible k-points. The sums over the Fermi surface are at 300 K, without spin–orbit coupling. The plasma frequency is Drude's, unscreened. All electrons are taken to have one mean free path λ, which isn't calculated. Correlations that make electrons heavier are left out.", "These are the figures of the magnetic order that is given, and can change much with that order.", "The remaining notes are on the crystal's structure and ground state.", "r²SCAN puts the magnetic metals Cr, Fe and Co too low in energy beside many of their compounds, so one that has been made can seem unstable, most of all where that element is among its competing phases.", "r²SCAN can give a metal moments that are too large, or that the real one lacks, and can choose the wrong order."], "structure": {"cell": {"a": 5.252, "b": 6.623, "c": 4.382}, "sites": [["Fe", "4c", 0.0291, 0.25, 0.1355], ["Ni", "8d", 0.1793, 0.0636, 0.6462], ["B", "4c", 0.3838, 0.25, 0.9155]], "relaxed_in": "r²SCAN", "starting_structure": "a calculated one, made by putting other elements into a structure from the Materials Project or the Crystallography Open Database and relaxing it with the learned potential PET-OMat"}, "values": {"plasma_frequency_eV": 2.98, "rms_fermi_velocity_1e5_m_per_s": 2.39, "resistivity_times_mean_free_path_1e-16_ohm_m2": 16.6, "lowest_plasma_frequency_eV": 2.5, "highest_plasma_frequency_eV": 3.29, "resistivity_times_mean_free_path_along_best_axis_1e-16_ohm_m2": 14.9, "resistivity_times_mean_free_path_along_worst_axis_1e-16_ohm_m2": 19.7, "spin_polarisation_of_current_percent": 58}, "ground_state": {"method": "r²SCAN", "program": "dft", "energy_above_hull_meV_per_atom": 37, "magnetic_order": "ferromagnetic"}, "notes_on_the_results": {"notes": ["The plasma frequency is 3.29 eV along c, 3.09 along b and 2.50 along a, with a root mean square of 2.98.", "The resistivity times λ is 14.9 × 10⁻¹⁶ Ω m² along c, 15.8 along b and 19.7 along a, with a harmonic mean of 16.6.", "The mean plasma frequency is 2.65 eV for the majority spin and 1.36 eV for the minority spin, which add in squares. In these sums the two spins have 0.16 and 0.40 states per eV and atom, with root-mean-square velocities of 3.94 and 1.30 × 10⁵ m/s. With one relaxation time, the current's spin polarisation is 58%, in favour of the majority spin."]}, "run_times": {"this_property": ["r²SCAN single point with band energies, 12 runs (16 atoms, 560 k-points, spin-polarised): from 31 s (bands at 288 k-points) to 86 s (bands at 297 k-points) on 16 vCPUs, summing to 11 min.", "BoltzTraP2, band interpolation and Boltzmann transport, 4 runs (16 atoms, 19 bands): from 7 s (96 irreducible k-points) to 21 s (1,485 irreducible k-points) on 4 vCPUs (AMD EPYC), summing to 45 s.", "Together these used 2.9 vCPU-hours."]}}